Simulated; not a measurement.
{"formula": "LiPrO2", "space_group": "P2_1/c", "property": "point defect", "of": {"defect": "interstitial O"}, "method": {"name": "r²SCAN supercell at one k-point, searched from several starting structures in PBEsol, corrected for its size, and set against HSE06's band edges", "program": "VASP 6.6.1, with our DFT code for the band edges and the permittivity, and pydefect 0.10.1 for the correction"}, "notes": ["Charges from 0 to −2 were calculated, in a supercell of 64 atoms whose images lie 9.5 Å apart. There, at one mean-value k-point, away from Γ, VASP relaxed nine defect structures with PBEsol, and then, with r²SCAN, the best at each charge that the defect held. A relaxation stops, often at its first step in the second functional, once it is predicted to gain under 4 meV more in the first or 8 meV in the second, and that gain is counted. One that runs out of steps may have up to 50 meV left. The size correction (after Kumagai and Oba) uses a static permittivity of 15.1 to 19.5 by axis.", "Aligned by the mean electrostatic potential, HSE06's valence-band top lies 0.74 eV below r²SCAN's, and its conduction-band bottom 0.22 eV above r²SCAN's, whose gap is 3.99 eV with the supercell's settings. The 4f electrons of Pr are held in the core, so any band edge, level or trapping that they would bring is left out. Unless it is said below, a deep level stays put while those edges move, so its depth changes by that edge's shift.", "The remaining notes are on the crystal's structure and ground state.", "Pr is calculated as trivalent, with its 4f electrons held in the core, so their moment and levels are left out. Its PAW file is pslibrary's, regenerated with an added f projector that was set by agreement with VASP.", "Pr's filled 4f level can really lie above the anions' bands, and narrow the gap greatly.", "The gap in r²SCAN is usually too narrow, unless a real 4f level lies inside it."], "caution": "Some of these results are doubtful; see the notes after them.", "values": {"host_band_gap_eV": 4.96, "stable_charges": [0, -2], "further_charges_may_be_stable": true, "transition_levels": [{"charges": "0/-2", "above_valence_band_eV": 2.45, "below_conduction_band_eV": 2.51}], "formation_energy_with_fermi_level_at_valence_band_top_eV": {"0": 1.51, "-1": 4.02, "-2": 6.42}, "formation_energy_with_fermi_level_in_mid_gap_eV": 1.46, "growth_for_these_energies": {"favours_the_defect": "most", "chemical_potentials_from_elements_at_0_K_eV": {"O": -1.1}, "in_equilibrium_with": ["O₂ gas at 1000 K and 1 bar"]}, "opposite_growth": {"chemical_potentials_from_elements_at_0_K_eV": {"O": -5.9}, "in_equilibrium_with": ["solid Li₂O from the Materials Project", "solid LiPr₂O₃ from Alexandria"], "adds_to_formation_energy_eV": 4.8}, "capture_of_a_carrier": {"charge_before": -1, "captures": "hole", "zero_phonon_line_eV": 2.51, "relaxation_energy_eV": 2.04, "mean_phonon_energy_meV": 27, "huang_rhys_factor": 76.0, "classical_barrier_to_nonradiative_capture_eV": 0.03, "emission_peak_if_radiative_eV": null, "emission_width_at_300_K_eV": null}}, "structure": {"cell": {"a": 5.813, "b": 6.146, "c": 5.827, "beta": 102.26}, "sites": [["Li", "4e", 0.1638, 0.1418, 0.1888], ["Pr", "4e", 0.2989, 0.57, 0.1984], ["O", "4e", 0.0733, 0.6305, 0.7961], ["O", "4e", 0.4084, 0.2386, 0.9838]], "relaxed_in": "r²SCAN", "starting_structure": "a calculated one from the Materials Project"}, "ground_state": {"method": "r²SCAN", "program": "our DFT code", "energy_above_hull_meV_per_atom": 0, "magnetic_order_without_4f_moments": "none"}, "notes_on_the_results": {"notes": ["The level (0/−2) takes more than one electron at once, but there the charge −1 lies 0.06 eV higher, so near that a negative U isn't shown.", "At a charge of −2, it has 1 Li at 1.75 Å and 3 Pr at 2.22 to 2.39 Å. At a charge of 0, it has 1 O at 1.49 Å and 1 Li at 1.78 Å.", "The competing phases have Pr only as trivalent, so a real phase with another valence could raise the defect's least cost. From its element at 0 K, whatever else that would form, it costs 1.10 eV less.", "At a charge of −1 the defect can capture a hole from the valence-band top, which frees 2.51 eV. The atoms then move, by 3.3 amu^½ Å in mass-weighted distance, and give 2.04 eV to phonons, so the emission peaks at 0.47 eV. Of that relaxation, 0.30 eV is the correction for the cell's size, mostly for the ions' polarisation beyond it. The motion and its forces are only those within the cell. By the forces that set off that motion, the phonons' mean energy is 27 meV, and so the Huang–Rhys factor is 76. That makes the band 0.55 eV wide at half its height in the cold, and 0.80 eV at 300 K. The two states' parabolas cross 0.03 eV up, which is the classical barrier to capture without light. Any error in HSE06's gap passes into these energies. This capture is at the level (0/−1), 2.51 eV above the valence-band top and 2.45 eV below the conduction-band bottom. That isn't among the levels above, since the state at a charge of −1 misses being stable by 0.06 eV where it comes nearest. In that state, with one unpaired electron and 87% of the atoms' spin on two O, it has 2 Li at 1.75 to 1.89 Å, 1 O at 2.11 Å and 2 Pr at 2.36 to 2.53 Å, and one O atom has moved 0.7 Å away from it. Stiff modes rule the phonons' mean energy, so the Huang–Rhys factor is a lower bound. By these energies so much of what the capture frees goes to phonons that it would hardly give light, so its peak and width are only for information. The hole is taken from its band's edge, though by this method it first traps itself in this crystal, by 0.27 eV, which would lower the zero-phonon line by as much. In our tests in GaN, this method's emission peaks were 0.15 to 0.9 eV too low.", "A real Pr ion may take a hole itself, and turn tetravalent, so a state or level that has holes on other atoms may not be real. No run was made at a positive charge, since the search stops where PBEsol shows no level of the defect's own for more holes, so such a state isn't ruled out.", "O₂ is taken as no richer than at 1000 K and 1 bar, and all else is at 0 K. With the Fermi level less than 1.75 eV below the conduction-band bottom its energy is below zero, so it would form until it had pushed the Fermi level back.", "Each charge's spin was chosen at a k-point that splits degenerate levels, and in PBEsol unless another came close there, so a higher one may be the true one. Only its likeliest places were calculated, so a lower one may have been missed. Only the nearest neighbours are listed, so longer bonds may be left out. HSE06 often makes so wide a gap too narrow, by a few tenths of an eV or, in the widest, by over 2 eV, so levels may lie further from one edge or both than is given, and one just inside the true gap may be missed. The edges' error also passes into the formation energies of charged states, and of those with a shallow or localised carrier.", "The remaining notes are on the crystal's structure and ground state.", "Learned potentials relaxed some other structures of this formula and put them higher, and DFT didn't calculate them, so one may still be lower."], "on_the_method": {"known_error": "This sort of defect wasn't checked systematically, but donors' levels deeper than 0.1 eV were 0.4 eV from measured ones on average, and anion vacancies' 0.6 eV; formation energies were 0.5 eV off for Schottky and Frenkel pairs, nearly all in halides, and a like calculation of neutral oxygen vacancies was 0.8 eV off."}}, "run_times": {"this_property": ["Our DFT code, r²SCAN single point (16 atoms, 48 k-points): 10 s on 4 vCPUs (AMD EPYC).", "Our DFT code, HSE06 single point with band energies (16 atoms, 30 k-points, bands at 3 k-points): 73 s on 16 vCPUs (AMD EPYC).", "Our DFT code, r²SCAN single point with band energies (16 atoms, 90 k-points, bands at 4 k-points): 12 s on 4 vCPUs (AMD EPYC).", "Our DFT code, r²SCAN DFPT Γ-point phonons, permittivity and Born charges with their ground state (16 atoms, 48 k-points, 4×4×4 k-mesh for the field's response in a reduced basis, 128-point k-mesh for the sum of the electric susceptibility): 4.5 min on 16 vCPUs (AMD EPYC).", "pydefect, finite-size charge corrections, 7 runs: 2 s each on 4 vCPUs (AMD EPYC), summing to 14 s.", "Its runs, timed or not, include those on the perfect crystal, and any on an element, but not those behind its hull of competing phases."]}}